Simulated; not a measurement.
{"film": "amorphous InGaZnO₄ (cooled at 3 K/ps)", "defect": "one H in an oxygen vacancy", "method": "Plane-wave PAW DFT in VASP 6.6.1, with the potentials In_d, Ga_d_GW, Zn, O and H, at 450 eV, in a periodic amorphous cell of about 72 metal atoms, made self-consistent at the one k-point (¼, ¼, ¼). Each run begins with a rough one in PBEsol, which in a charged cell gives a BRMIX warning, as it starts from neutral atoms. Every run is a single point at a structure that r²SCAN relaxed in our DFT code, in a cell that a learned potential had quenched. A defect's structure is a minimum from a search about one site. It needn't be the lowest there, nor its charge the stable one. The cell has one defect for about 100 O, and a uniform background cancels any charge. Its O are matched to the perfect film's by the least movement, which also names any vacant site, and a distance from the defect is from the nearest of that site and its H. r²SCAN and LAK are meta-GGAs, and HSE06 is a screened hybrid. A shift is a core electron's binding energy, as XPS sees it, less its element's mean in the perfect cell. An initial-state shift has no hole, and is that of the depth of r²SCAN's 1s level, for the metals too. A shift with the hole comes from the cost in total energy of taking an electron from one atom's O 1s, In 3d, Ga 2p or Zn 2p shell and out of the cell, while the valence electrons relax, without spin, and the atoms and the other core electrons are held. That cost less the 1s level's depth is set against its mean over eight O, or two atoms of that metal, drawn at random from the perfect cell, and the difference is added to the initial-state shift. A defect's cell is aligned with the perfect one on the levels of the half of the atoms that lie furthest from the defect. The atoms described are any hydroxyl's O, the nearest metal to any H on metal and, where electrons are trapped, the nearby metal or pair of metals whose spheres gain most s electrons in r²SCAN. Beside an H, those must also match the metals that hold the electrons in our DFT code. If that leaves no O or no metal, the most changed one is added, which is that within 4 Å whose 1s level the defect moves most, up or down. In, Ga and Zn count as bonded to O within 2.65, 2.35 and 2.5 Å, and to H within 2.45, 2.2 and 2.25, and H to O within 1.3.", "film's_making": "The film is modelled by 8 cubic, periodic and stoichiometric cells of 168 atoms, with no surface and no hydrogen of their own. A learned potential cooled each from a melt, at 3 K/ps from 1,900 to 700 K, at no pressure. r²SCAN relaxed the cells to zero pressure, though a cube keeps a shear stress of about 1 GPa, and aged them: it put a vacancy (neutral, and +2) or a proton at each O, or a hydride beside each metal atom, relaxed, undid that and relaxed again, and kept any form that was over 0.04 eV lower with no O–O or metal–metal bond. A wider search can still find lower ones. A sputtered or ALD film isn't made so, and its structure may differ.", "known_errors": "An initial-state shift can have the wrong sign beside a defect: in our first 450 or so defects, r²SCAN's hole added 0.4 to 1.0 eV at a hydroxyl, and took 0.3 to 1.0 eV from a metal with trapped electrons, 0.2 ± 0.1 from a hydride's metal and 0.1 ± 0.2 from an O beside a vacancy. Beside a charged defect that was alone, with no free carriers, the shifts would be roughly 0.2 eV higher for each positive charge and lower for each negative one, which can be 100% of them, and that isn't added. The few drawn atoms leave the zero of the shifts with a hole unsure by about 0.04 eV, or 8% of a shift of 0.5 eV. In five defects' cells, a cutoff of 600 eV or four k-points moved r²SCAN's shifts by at most 0.01 eV, or 2% of their mean size. Between gases, such shifts were within about 5% of those of PySCF with all electrons, though each metal had only two or three gases. No larger cell was tried, and no second code has repeated a film.", "lab_check": "Against hydroxyls' measured O 1s shifts in eight crystalline hydroxides and oxyhydroxides, r²SCAN's were 14% (0.16 eV) off on average, mostly too small, which passes our bar of 25%. LAK's and HSE06's were 12% off. In amorphous InGaZnO₄, ZnGa₂O₄ and ZnAl₂O₄, seven separations of O 1s from a metal's line, less the same in that metal's own oxide, were 92% (0.23 eV) off in r²SCAN, which misses that bar, though the sources themselves scatter by 0.1 to 0.3 eV. The shifts of metal–metal bonds in GaSe and InSe had the right sign and were 33% too small, but are too few for a test. No shift at a vacancy or a hydride was checked.", "series": "XPS shifts: single H atoms in oxygen vacancies in amorphous InGaZnO₄ (cooled at 3 K/ps)", "cell": {"name": "cell 7, site 75", "atoms_with_no_defect": "In24 Ga24 Zn24 O96", "side_Å": 12.9, "film's_density_g/cm³": 5.88}, "charge": "+1", "hydrogen_is": "H on metal", "metals_about_the_vacant_site_in_the_perfect_film": "In3", "atoms_within_4_Å_of_the_defect_or_described_below,_by_their_numbers_in_this_cell,_xyz_in_Å": "the vacant site: 0.04 0.04 -0.11; H 167: 0.00 0.00 0.00; In 15: 0.91 0.68 1.66; In 8: -1.68 1.32 0.01; In 13: 0.18 -1.95 -1.04; O 84: 2.70 0.35 0.77; O 147: -0.58 2.33 1.54; O 99: -2.62 -0.21 -1.13; Zn 64: 2.62 0.40 -1.28; O 101: -2.33 -0.08 1.74; O 112: 0.14 -1.03 2.75; O 124: 1.77 2.16 -1.22; O 145: 2.10 -1.44 -1.64; O 149: -1.65 -2.59 -0.21; O 161: -1.30 2.44 -1.67; O 150: 1.24 -2.87 0.69; Ga 28: -2.93 -1.54 0.61; Ga 31: 0.40 3.09 -2.00; O 144: -0.75 -2.03 -2.98; Ga 42: -1.48 -0.35 3.41; Ga 33: -2.48 -1.44 -2.53; Ga 38: 0.86 -2.74 2.49", "atoms": [{"line": "O 1s of atom 145", "is": "the most changed O within 4 Å", "neighbours_(and_how_many_O_each_metal_has)": "Zn at 1.94 Å (4 O), Zn at 1.97 Å (4 O), Zn at 2.04 Å (4 O), In at 2.08 Å (5 O)", "from_the_defect_Å": 2.96, "in_the_perfect_film": "Zn at 1.94 Å (4 O), Zn at 1.95 Å (4 O), Zn at 2.01 Å (4 O), In at 2.11 Å (6 O)", "moved_from_there_Å": 0.06, "initial-state_shift_in_r²SCAN_eV": 0.11, "of_which_the_change_from_the_perfect_film_eV": 0.44, "shift_with_the_hole_eV": {"r²SCAN": -0.05, "LAK": -0.09, "HSE06": -0.09}}, {"line": "In 3d of atom 15", "is": "the nearest metal to an H on metal", "neighbours": "O at 2.03, 2.11, 2.17 and 2.23 Å; H at 2.02 Å; nearest metal In at 3.14 Å", "from_the_defect_Å": 2.02, "in_the_perfect_film": "O at 2.04, 2.06, 2.13, 2.20 and 2.31 Å; nearest metal In at 3.14 Å", "moved_from_there_Å": 0.05, "initial-state_shift_in_r²SCAN_eV": 0.9, "of_which_the_change_from_the_perfect_film_eV": 0.62, "shift_with_the_hole_eV": {"r²SCAN": 0.67, "LAK": 0.71, "HSE06": 0.74}}], "other_atoms_within_4_Å": {"columns": "the atom (and its neighbours), its distance from the defect in Å, its initial-state shift in r²SCAN, and the change in that from the perfect film, in eV", "rows": ["In 8 (5 O and 1 H, was 6 O) 2.13 0.28 0.67", "In 13 (5 O and 1 H, was 6 O) 2.19 0.07 0.69", "O 84 (InGaZn) 2.82 -0.06 0.34", "O 147 (In3Zn) 2.85 0.92 0.38", "O 99 (InGa2Zn) 2.86 0.38 0.30", "Zn 64 (4 O) 2.86 -0.34 0.29", "O 101 (In2Ga2) 2.91 0.69 0.20", "O 112 (InGa2) 2.94 0.77 0.15", "O 124 (GaZn2) 2.95 -0.03 0.26", "O 149 (InGaZn) 3.07 -0.06 0.30", "O 161 (InGaZn) 3.16 -0.12 0.18", "O 150 (InGa2Zn) 3.20 0.30 0.20", "Ga 28 (5 O) 3.36 0.35 0.12", "Ga 31 (4 O) 3.60 -0.37 0.07", "O 144 (In2GaZn) 3.62 0.34 0.17", "Ga 42 (4 O) 3.74 0.65 0.08", "Ga 33 (4 O) 3.80 -0.01 0.17", "Ga 38 (4 O) 3.81 0.34 0.09"]}, "initial-state_shifts_in_r²SCAN_of_the_cell's_95_O": {"mean_change_from_the_perfect_film_of_the_11_within_4_Å_eV": 0.27, "greatest_eV": {"here": 0.92, "at_the_same_sites_in_the_perfect_film": 0.86}, "number_over_+0.8_eV": {"here": 3, "at_the_same_sites_in_the_perfect_film": 2}}, "rough_addition_to_the_shifts_beside_the_defect_if_it_were_alone,_with_no_background_or_free_carriers,_as_a_point_charge_in_the_film's_calculated_static_permittivity_eV": 0.2, "mean_seconds_for_one_hole_on_16_vCPUs,_with_the_last_two_starting_from_r²SCAN's_orbitals": {"the start in PBEsol": 264, "r²SCAN": 382, "LAK": 425, "HSE06": 2492}, "run_times": ["r²SCAN ground state, with core levels and field gradients, in VASP, 2 runs (168 atoms): 724 to 1,044 s each on 16 vCPUs (Intel Xeon).", "single points with a core hole in r²SCAN, then LAK, then HSE06, in VASP, 2 runs (168 atoms): 3,477 to 3,652 s each on 16 vCPUs (Intel Xeon).", "LAK ground state, with core levels and field gradients, in VASP (168 atoms): 768 s on 16 vCPUs (Intel Xeon).", "HSE06 ground state, with core levels and field gradients, in VASP (168 atoms): 3,614 s on 16 vCPUs (AMD EPYC)."]}